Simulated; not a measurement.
{"formula": "Na4ScPu3S8", "space_group": "R-3m", "property": "Bader charges", "method": {"name": "r²SCAN, with Bader's analysis of the density", "program": "our DFT code", "known_error": "In our tests on over 100 crystals, our DFT code's and VASP's mean charges of an element differed by 0.01 e in the median, and by about 0.3 e at most, in perchlorates, where our DFT code's match a calculation with all the electrons."}, "notes": ["A Bader charge is not an oxidation state: in a salt it's usually smaller, and in an alloy it also counts how the atoms share the space.", "Our own script averages the atoms' charges, and gives any maximum of the density on a bond between two like atoms of a non-metal or metalloid to those atoms.", "The values leave out spin–orbit coupling.", "The remaining notes are on the crystal's structure and ground state.", "A partly filled 5f shell has several states in r²SCAN, and a calculation can end in one that is up to 0.1 eV per atom above the lowest, with another gap and another ranking of the magnetic orders.", "r²SCAN puts the filled 5f levels of plutonium too high and the empty ones too low, so the real gap may be much wider than r²SCAN's.", "With spin–orbit coupling a gap in r²SCAN is usually too narrow, so it needn't be nearer the real one than the gap without.", "r²SCAN can choose the wrong magnetic order, or give one to a crystal that really has none."], "caution": "The crystal's structure or ground state is in some doubt; see the notes after the results.", "values": {"mean_charges_e": {"Na": 0.87, "Sc": 1.89, "Pu": 1.81, "S": -1.35}, "mean_basin_volumes_Å3": {"Na": 9.4, "Sc": 10.6, "Pu": 20.2, "S": 32.2}}, "structure": {"cell": {"a": 8.014, "c": 19.763}, "sites": [["Na", "3a", 0, 0, 0], ["Na", "9e", 0.5, 0, 0], ["Sc", "3b", 0, 0, 0.5], ["Pu", "9d", 0.5, 0, 0.5], ["S", "6c", 0, 0, 0.245], ["S", "18h", 0.1587, 0.8413, 0.5748]], "relaxed_in": "r²SCAN", "starting_structure": "a calculated one from the Alexandria database"}, "ground_state": {"method": "r²SCAN", "program": "our DFT code", "energy_above_hull_meV_per_atom": 9, "magnetic_order": "ferromagnetic", "kind_of_order_is_decided_in_this_method": false}, "notes_on_the_results": {"notes": ["The remaining notes are on the crystal's structure and ground state.", "The ground state's moments on plutonium are the spins alone, without the orbital moments that spin–orbit coupling brings. The real moments on plutonium, and their order, may be quite different, or they may vanish.", "The magnetic order is undecided, since the lowest states are too close to rank with confidence."]}, "run_times": {"this_property": ["Our DFT code, r²SCAN single point with Bader charges (16 atoms, 128 k-points, spin-polarised): 32 s on 16 vCPUs (Intel Xeon)."]}}